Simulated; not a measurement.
{"step": "Rh(hfac)(CO)2* → Rh(hfac)(CO)* + CO*", "covered_by": "B*, 37 in the cell, or 23.5 a nm²", "abbreviations": {"hfac": "hexafluoroacetylacetonate, C5HO2F6"}, "face": "Rh(111)", "about": "Part of a network of reactions for the thermal atomic layer deposition of Rh on itself. The slab was cut from the crystal at rev-vdW-DF2's lattice (a = 3.811 Å), and is 6.6 Å thick, with its lowest 50% of atoms held. In rev-vdW-DF2's tests of this slab with Cl, CO and an adatom, a finer k-mesh than the energies' moved an energy of adsorption by up to 0.01 eV (0.6%), a wider cell (where the site was the same) by 0.04 eV (2.1%), and more held layers by 0.06 eV (3.0%), where the percentages are of those energies' mean size. The clean slab has no moment in rev-vdW-DF2, but r²SCAN+rVV10 has a magnetic state that is 3 meV an atom lower, which isn't used.", "method": "Plane-wave PAW DFT in our DFT code. rev-vdW-DF2 made the structures and vibrations, from starts that learned potentials proposed, and r²SCAN+rVV10, optB88-vdW and RPBE are single points on those structures. optB88-vdW is close kin to rev-vdW-DF2, so their agreement shows little. RPBE has no dispersion, so it binds large fragments too weakly, to the slab and to each other. A star marks what is adsorbed. Energies are electronic, with no zero-point energy unless they say so. PET-MAD ran with D3 dispersion. The slab is Rh100, with its lowest 50 atoms held, in a cell of 1.57 nm² by 27.5 Å, with a dipole correction. Its k-mesh is 2×2 shifted for structures and 3×3 for energies, which are extrapolated from a Gaussian smearing of 0.2 eV. Each energy had a search for lower electronic states. rev-vdW-DF2's also tested for a magnet, and the other methods have spin only where it found one. In a bond or a structure the slab's atoms are marked (s) and the layer's (l), and z is from the slab's highest atom under the layer alone. Atoms count as bonded within 1.22 times the sum of their covalent radii plus 0.1 Å, and hollows of different stacking aren't told apart. Wavenumbers are with the slab held still, so by the reduced mass the stretch of a bond to one of its atoms is too low, by up to about half where that atom is much the lighter. The layer is held still too, so the stretch of a heavy atom's bond to one of its light atoms can be several times too low. The layer serves as the surface. Its atoms stay near their places in the lowest arrangement found in which all touch the slab, and none of the slab's moves by over about 1.8 Å. Each energy is taken against that layer alone. Whatever the equation names is added to the whole layer. Whether such a layer would form, or last at a process's temperature, isn't tested here. Each reactant and product is at its lowest found, in a cell of its own with the whole layer.", "the_layer_alone_in_rev-vdW-DF2": {"copies_by_their_bonds": {"B to 3 Rh": 19, "B to 2 Rh": 11, "B to 1 Rh": 7}, "contacts_of_bonding_length_between_copies": {"B–B": 61}}, "search": "The learned potential PET-MAD began 18 scans and 40 guesses with the bonds half made, and refined the lowest. DFT tried 2 of its lowest paths, and a lower one may exist. Moves between sites are taken to be faster than the step.", "known_errors": ["Against 15 barriers of small molecules on Ru, Rh, Ir and NiAl, derived from measurements (three are those of functionals that match molecular beams, one of them RPBE), the mean absolute error was 0.41 eV (46% of the mean size) in rev-vdW-DF2, 0.50 (55%) in r²SCAN+rVV10, 0.35 (39%) in optB88-vdW and 0.16 (18%) in RPBE. On average rev-vdW-DF2 put the 7 from the gas 0.56 eV (77%) too low, the 5 splittings on the surface 0.29 eV (31%) too low and the 3 recombinations 0.28 eV (22%) too high. In rev-vdW-DF2, 29 differences between them of over 0.2 eV (0.87 on average) were 58% off, and 86% had the right sign. So rev-vdW-DF2 missed our pass mark (0.2 eV and 25%, with differences under 50% off and 85% right in sign). RPBE met it. Trends between faces are barely tested. No measured case had a halogen, a precursor or a large ligand, or was on Mo or a silicide.", "In all 26 whole reactions that were checked against tabulated enthalpies (of metal halides, carbonyls and RuO₄), all four methods put the way from the gaseous precursor to the film too far uphill, by a mean 1.6 to 1.9 eV a molecule (47% to 57% of the mean size). Their spread doesn't show this error, and how it's shared among the steps is unknown.", "That check is of clean faces. Among spectators only two values were checked, water's binding among O on Ru and CO's barrier to burning among O on Rh (with 0.44 of a layer, against the measured 0.5), and the mean absolute error was 0.18 eV (20% of the mean size) in rev-vdW-DF2, 0.33 (37%) in r²SCAN+rVV10, 0.18 (21%) in optB88-vdW and 0.27 (30%) in RPBE. These are too few for a pass.", "A lower arrangement may exist. A fragment that is no step's reactant has seldom had such a start.", "Of 161 random states and tops on covered faces, a search twice as long from another seed found one lower by over 0.1 eV for 29 (18%), by 1.12 eV at most, and only a higher one for 25. It found one for 1 of the 2 that had none.", "In 14 random cases with no spin in the narrower cells, VASP's r²SCAN+rVV10 gave the saddles' heights over their two ends within 0.008 eV of this program's on average (1.0% of their mean size), and 0.04 eV at worst."], "outcome": "The top is a saddle that was converged on DFT's forces, with a negative curvature along its mode. DFT relaxations from its two sides gave the structures before and after it. Those could stop at 0.05 eV/Å, so either may be a shelf and no true minimum.", "top_above_the_reactants_eV": {"covered": {"r²SCAN+rVV10": 0.57, "optB88-vdW": 0.45, "RPBE": 0.83}, "clean": {"rev-vdW-DF2": 0.4, "r²SCAN+rVV10": 0.44, "optB88-vdW": 0.38, "RPBE": 0.27}}, "top_above_the_free_molecule_eV": {"covered": {"rev-vdW-DF2": -2.87, "r²SCAN+rVV10": -3.14, "optB88-vdW": -2.88, "RPBE": -0.41, "range": "2.73 eV, 117% of their mean size (0.27 eV without RPBE)", "signs": "agree"}, "clean": {"rev-vdW-DF2": -2.98, "r²SCAN+rVV10": -3.82, "optB88-vdW": -3.04, "RPBE": -0.14}}, "rise_of_the_top_from_the_clean_face_eV": {"r²SCAN+rVV10": 0.68, "optB88-vdW": 0.15, "RPBE": -0.28, "signs": "differ, but only by RPBE's"}, "rates": {"about": "By transition-state theory, at kT/h over the highest in free energy of the top and the two sides, with no tunnelling, diffusion or count of equivalent paths. Where two fragments meet, a constant is per site, and is to be multiplied by both coverages. The adsorbate's atoms vibrate harmonically on a rigid slab, with imaginary modes and those under 50 cm⁻¹ raised to that, which understates the entropy of what is loosely bound. They leave out the layer's own vibrations and the entropy of its arrangements. The products apart have no energy here, so no rise to them is counted.", "°C": [200, 300, 400], "forward": {"rev-vdW-DF2_zero_point_change_to_the_top_eV": -0.01, "rev-vdW-DF2_prefactor_over_the_top_at_300_°C_per_s": "1.7e+12", "log10_rate_constant_per_s": {"rev-vdW-DF2": [6.4, 7.5, 8.2], "r²SCAN+rVV10": [6.2, 7.3, 8.0], "optB88-vdW": [7.6, 8.4, 9.0], "RPBE": [3.5, 5.0, 6.1], "range": [4.1, 3.4, 2.9], "range_without_RPBE": [1.4, 1.1, 1.0]}}, "from_the_gas": {"about": "Of an ideal gas that is trapped at every collision, and then either leaves or takes this step, on 15 sites a nm².", "collisions_per_site_and_s_at_10_Pa": [4200.0, 3800.0, 3500.0], "log10_chance_per_collision": {"rev-vdW-DF2": [0.0, 0.0, 0.0], "r²SCAN+rVV10": [0.0, 0.0, 0.0], "optB88-vdW": [0.0, 0.0, 0.0], "RPBE": [-4.1, -4.8, -5.2], "range": [4.1, 4.8, 5.2], "range_without_RPBE": [0.0, 0.0, 0.0]}}}, "in_rev-vdW-DF2": {"apart": {"Rh(hfac)(CO)2*": "Rh to 2 B; C to 1 B (×3); O to 1 B"}, "along_the_path": {"before": {"eV_against_the_top_on_the_structures_mesh": -0.21, "parting_Rh1–C2_Å": 2.04, "bonded": "Rh to 1 B; C to 1 B (×3); O to 1 B"}, "top": {"eV_against_the_top_on_the_structures_mesh": 0.0, "parting_Rh1–C2_Å": 2.56, "bonded": "Rh to 2 B; C to 1 B (×3); O to 1 B"}, "after": {"eV_against_the_top_on_the_structures_mesh": -0.44, "parting_Rh1–C2_Å": 3.79, "bonded": "Rh to 3 B; C to 1 B (×3); O to 1 B"}}, "at_the_top": {"bonds_to_the_slab_Å": {"Rh1–B(l)": [2.06, 2.33], "C2–B(l)": [1.57], "C8–B(l)": [1.65], "C10–B(l)": [1.65], "O11–B(l)": [1.42]}, "own_bonds_Å": {"C2–O3": 1.17, "Rh1–C4": 1.82, "C4–O5": 1.15, "Rh1–O6": 2.23, "O6–C7": 1.23, "C7–C8": 1.49, "C8–C10": 1.54, "Rh1–O11": 2.12, "C10–O11": 1.47, "C10–C12": 1.55, "C12–F13": 1.36, "C12–F14": 1.35, "C12–F15": 1.35, "C7–C16": 1.56, "C16–F17": 1.35, "C16–F18": 1.35, "C16–F19": 1.35}, "bader_charge_e": -2.21, "bader_charges_e": {"Rh1": 0.45, "C2": 0.56, "O3": -1.03, "C4": 0.99, "O5": -1.09, "O6": -1.09, "C7": 0.94, "C8": -0.44, "C10": -0.05, "O11": -1.28, "C12": 1.73, "F13": -0.62, "F14": -0.63, "F15": -0.64, "C16": 1.77, "F17": -0.63, "F18": -0.62, "F19": -0.61}, "work_function_eV": {"the_layer_alone": 5.3, "with_it": 5.42}, "wavenumbers_cm-1": "148i 30 37 56 66 72 77 89 95 105 115 141 150 155 193 202 210 240 257 271 286 319 342 421 448 460 482 488 497 501 509 529 542 575 617 633 684 706 769 778 824 904 946 990 1054 1084 1092 1103 1113 1133 1181 1202 1320 1611 1900 2010 2982", "structure_Å": "Rh1 0.00 0.00 3.46; C2 0.15 2.55 3.60; O3 0.04 2.83 4.73; C4 -1.47 -0.25 4.51; O5 -2.42 -0.38 5.15; O6 1.62 -1.07 4.56; C7 2.79 -1.24 4.23; C8 3.54 -0.61 3.10; H9 4.61 -0.57 3.37; C10 3.11 0.80 2.67; O11 1.67 0.82 2.42; C12 3.39 1.77 3.84; F13 2.77 1.41 4.99; F14 4.72 1.80 4.10; F15 2.99 3.03 3.56; C16 3.53 -2.34 5.04; F17 4.83 -2.46 4.71; F18 2.93 -3.53 4.84; F19 3.46 -2.05 6.36; B(l) -1.10 -1.29 1.87; B(l) -1.23 0.50 1.89; B(l) 0.23 3.14 2.15; B(l) 3.41 -1.74 1.91; B(l) 3.72 1.32 1.23; B(l) 1.34 1.33 1.15"}}, "notes_on_the_results": {"doubts": ["Rh(hfac)(CO)2* moves an atom of the slab or the layer by 1.21 Å, so it doesn't simply lie on the face as that was cut.", "The top moves an atom of the slab or the layer by 1.3 Å, so it doesn't simply lie on the face as that was cut."]}, "run_times": ["a search for a fragment's layers with the learned potential PET-MAD (137 atoms): 9,647 s on 16 vCPUs (Intel Xeon).", "anneals by molecular dynamics, and relaxations with a learned potential, and not DFT (137 atoms): 132 s on one shared H100.", "relaxations with a learned potential, and not DFT (137 atoms): 2 s on one shared H100.", "rev-vdW-DF2 relaxation of a slab in our DFT code, 5 runs (137 atoms): 223 to 1,478 s each on 16 vCPUs (AMD EPYC, Intel Xeon).", "rev-vdW-DF2 single point on a slab in our DFT code, with a search for lower electronic states, 2 runs (137 atoms): 65 to 3,332 s each on 16 vCPUs (AMD EPYC, Intel Xeon).", "a search for a fragment's poses with the learned potential PET-MAD (156 atoms): 2,707 s on 16 vCPUs (AMD EPYC).", "a search for a step's saddles with the learned potential PET-MAD (156 atoms): 4,227 s on 16 vCPUs (Intel Xeon).", "rev-vdW-DF2 search for a saddle and its ends in our DFT code, with the learned potential PET-MAD choosing the steps (156 atoms): 8,114 s on 16 vCPUs (AMD EPYC).", "a run of our DFT code that needed more memory, 2 runs (137 to 156 atoms): 1,018 to 1,523 s each on 16 vCPUs (AMD EPYC, Intel Xeon).", "rev-vdW-DF2 single point on a slab in our DFT code, with a search for lower electronic states, 2 runs (137 to 156 atoms): 461 to 559 s each on 32 vCPUs (AMD EPYC).", "r²SCAN+rVV10 single point on a slab in our DFT code, with a search for lower electronic states, 2 runs (137 to 156 atoms): 498 to 564 s each on 16 vCPUs (AMD EPYC, Intel Xeon).", "optB88-vdW single point on a slab in our DFT code, with a search for lower electronic states, 2 runs (137 to 156 atoms): 161 to 504 s each on 16 vCPUs (AMD EPYC, Intel Xeon).", "RPBE single point on a slab in our DFT code, with a search for lower electronic states, 2 runs (137 to 156 atoms): 116 to 118 s each on 16 vCPUs (AMD EPYC).", "rev-vdW-DF2 force constants of an adsorbate by finite differences in our DFT code, 4 runs (156 atoms): 1,508 to 4,045 s each on 16 vCPUs (Intel Xeon)."]}